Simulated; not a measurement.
{"formula": "Fe2PdAl2B2", "space_group": "Cmmm", "property": "magnetic ground state among collinear orders", "method": {"name": "r²SCAN", "program": "dft", "known_error": "On metals of V to Ni other than oxides and halides in our tests, it told rightly whether a magnet has a net moment or is an antiferromagnet in 82 of 96, made strong magnets' net moments 14% too large on average, and gave moments to 13 of 22 that have no magnetic order. Its competing phases and elements may have used any of our builds. Put on one zero, their energies agreed within 0.13 meV per atom in nine of ten, but about one magnetic run in fifty ended in another state."}, "notes": ["The moments are spins alone, and a site's is that within a sphere whose radius is about 0.4 of its atom's shortest bond.", "r²SCAN puts the magnetic metals Cr, Fe and Co too low in energy beside many of their compounds, so one that has been made can seem unstable, most of all where that element is among its competing phases.", "Plain r²SCAN's moments in the antiferromagnetic metals that we tested were about right where the measured ones are large, but 1 to 2 μB too high where those are about 2 μB or less. Plain r²SCAN also gives moments, small or large, to many metals that have no magnetic order."], "caution": "Some of these results are doubtful; see the notes after them.", "values": {"magnetic_order": "antiferromagnetic", "kind_of_order_is_decided_in_this_method": true, "net_moment_μB_per_formula_unit": 0.0, "site_moments_μB": {"Fe": [1.65, -1.65]}, "list_of_orders": [{"order": "the ground state's order (spins opposed in none of the Fe–Fe pairs at 2.67 Å, none at 2.91 Å and 1/5 at 6.41 Å)", "energy_meV_per_magnetic_atom": -24}, {"order": "parallel spins", "energy_meV_per_magnetic_atom": 0}, {"order": "spins opposed in none of the Fe–Fe pairs at 2.67 Å, all at 2.91 Å and 1/5 at 6.41 Å", "energy_meV_per_magnetic_atom": 22}, {"order": "spins opposed in none of the Fe–Fe pairs at 2.67 Å, all at 2.91 Å and none at 6.41 Å", "energy_meV_per_magnetic_atom": 26}, {"order": "spins opposed in all of the Fe–Fe pairs at 2.67 Å, all at 2.91 Å and 4/5 at 6.41 Å", "energy_meV_per_magnetic_atom": 63}]}, "structure": {"cell": {"a": 2.918, "b": 17.422, "c": 2.905}, "sites": [["Fe", "4i", 0, 0.186, 0], ["Pd", "2a", 0, 0, 0], ["Al", "4j", 0, 0.4073, 0.5], ["B", "4j", 0, 0.2776, 0.5]], "relaxed_in": "r²SCAN", "starting_structure": "a calculated one, made by putting other elements into a structure from the Materials Project or the Crystallography Open Database and relaxing it with the learned potential PET-OMat"}, "ground_state": {"method": "r²SCAN", "program": "dft", "energy_above_hull_meV_per_atom": 31}, "notes_on_the_results": {"notes": ["By their coarse meshes of k-points, the list's energies can be several meV off.", "Spins are parallel out to 6.39 Å, and opposed in all of the Fe–Fe pairs at 6.48 Å and in none at 6.50 Å. The spins form (010) layers 2.2 to 6.5 Å apart, two up and two down.", "This is the lowest state found from 18 collinear starts. The list's distances and energies, per Fe, are from rougher runs with fewer k-points, on the structure relaxed from parallel spins. With the two compared states relaxed and with the full k-points, this state lies 21 meV per Fe below parallel spins. The list leaves out further states, from +71 up."]}}